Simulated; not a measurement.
{"formula": "CaNi2AsN", "space_group": "Cmcm", "property": "band gap", "method": {"name": "HSE06, without phonons or spin–orbit coupling", "program": "dft", "known_error": "In our tests HSE06 left no gap in two magnets that are measured to have one of about 1 eV or more."}, "notes": ["The calculation keeps the crystal's symmetry, so it could miss a gap that needs orbitals or charges to order, or atoms to pair.", "The remaining notes are on the crystal's structure and ground state.", "r²SCAN can give a metal moments that are too large, or that the real one lacks, and can choose the wrong order."], "caution": "The crystal's structure or ground state is in some doubt; see the notes after the results.", "values": {"band_gap_eV": 0.0, "sizes_of_the_largest_moments_within_atomic_spheres_μB": {"Ni": 0.76, "N": 0.45}}, "structure": {"cell": {"a": 3.65, "b": 11.163, "c": 6.725}, "sites": [["Ca", "4c", 0, 0.4642, 0.25], ["Ni", "8f", 0, 0.1592, 0.0539], ["As", "4c", 0, 0.7345, 0.25], ["N", "4a", 0, 0, 0]], "relaxed_in": "r²SCAN", "starting_structure": "a calculated one from the Alexandria database"}, "ground_state": {"method": "r²SCAN", "program": "dft", "energy_above_hull_meV_per_atom": 30, "band_gap_eV": 0.0, "magnetic_order": "antiferromagnetic"}, "notes_on_the_results": {"notes": ["The remaining notes are on the crystal's structure and ground state.", "In its magnetic order, a distortion strains the crystal by up to 0.2% and shifts atoms by up to 0.02 Å, which is averaged out in the structure that is given."]}, "run_times": {"this_property": ["HSE06 single point with band energies, 2 runs (20 atoms, 60 k-points, bands at 17 k-points, spin-polarised): 2.2 to 2.4 min each on 16 vCPUs (AMD EPYC).", "PBEsol+U single point, 2 runs (20 atoms, 12 k-points, spin-polarised): 8 to 11 s each on 4 vCPUs (AMD EPYC).", "PBEsol+U search for the lowest filling of the orbitals (20 atoms, 12 k-points, spin-polarised, light settings): 37 s on 4 vCPUs (AMD EPYC).", "Together these used 78 vCPU-minutes."]}}